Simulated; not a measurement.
{"formula": "MgCd2UO6", "space_group": "P2_1/c", "property": "refractive index and optical absorption", "method": {"name": "r²SCAN by independent particles, moved to HSE06's gap, without excitons, local fields, phonons or spin–orbit coupling", "program": "dft", "known_error": "In our tests on 54 crystals with direct gaps over 1.2 eV, it missed the refractive index measured below the gap by 3% on average, while Abbe numbers were about a quarter too high, and absorption near the edge was often only half the measured."}, "notes": ["The onsets share the error of HSE06's gap. In our three tests on gaps that end in an empty f level, HSE06 without spin–orbit coupling lay 0 to 1.1 eV above the measured optical gap.", "Coordinates of k are in the reciprocal axes of the conventional cell.", "The remaining notes are on the crystal's structure and ground state.", "Where empty 5f levels set the gap, that in r²SCAN can be far narrower than a hybrid functional's, and we haven't tested it against measurement.", "With spin–orbit coupling a gap in r²SCAN is usually too narrow, so it needn't be nearer the real one than the gap without."], "caution": "Some of these results are doubtful; see the notes after them.", "structure": {"cell": {"a": 5.475, "b": 5.66, "c": 9.716, "beta": 124.13}, "sites": [["Mg", "2a", 0, 0, 0], ["Cd", "4e", 0.2401, 0.0484, 0.75], ["U", "2d", 0.5, 0, 0.5], ["O", "4e", 0.1304, 0.1921, 0.4401], ["O", "4e", 0.2526, 0.6945, 0.4383], ["O", "4e", 0.3618, 0.0575, 0.2491]], "relaxed_in": "r²SCAN", "starting_structure": "a calculated one from the Alexandria database"}, "values": {"refractive_index_at_long_wavelengths": 2.08, "electronic_permittivity": 4.33, "refractive_index_at_589_nm": 2.14, "refractive_index_at_589_nm_by_polarisation": {"at 7° from c": 2.11, "along b": 2.15, "nearly perpendicular to the bc plane": 2.15}, "birefringence_at_long_wavelengths": 0.042, "birefringence_at_589_nm": 0.044, "abbe_number": 27, "onset_of_direct_absorption_at_1_per_μm_eV": 3.89, "onset_above_band_gap_eV": 0.37, "onset_of_direct_absorption_at_10_per_μm_eV": 4.67, "direct_absorption_at_589_nm_per_μm": 0, "efficiency_of_an_ideal_solar_cell_0.5_μm_thick_by_direct_absorption_percent": 0.2}, "ground_state": {"method": "r²SCAN", "program": "dft", "energy_above_hull_meV_per_atom": 11, "magnetic_order": "none"}, "notes_on_the_results": {"notes": ["Every transition is moved up by 1.56 eV, which makes the least direct gap 3.54 eV, as in HSE06. That is also its band gap, to within 0.02 eV.", "The transition across r²SCAN's least direct gap, at the zone-boundary point k = (0.5, 0, 0), is forbidden or nearly so: its Kane energy 2|p|²/m is under 0.01 eV. The first transition at that point whose mean Kane energy is 1 eV or more lies 2.99 eV higher.", "Direct absorption that is under 1 per μm, but can still matter in a thick piece, begins at the least direct gap of 3.54 eV.", "Some polarisation reaches 1 per μm at 3.85 eV, and at 4.22 eV all of them do, a spread of 0.37 eV. The first polarisation lies at 23° from a and the last nearly perpendicular to the ab plane, 75° apart. In between, the strongest absorption falls back to 1.7 per μm, at 4.06 eV.", "Up to 11 eV, the mean ε₂, smoothed by 0.1 eV, has peaks of 3.9 at 5.2 eV and 6.0 at 8.0 eV.", "With an empty 5f shell, the real absorption can begin far under HSE06's gap. UO₃'s begins about 1 eV under it (Wei et al., Chem. Sci. 16, 6744, 2025), and uranyl salts absorb from 2.5 eV (Skrodzki et al., Sci. Rep. 8, 11629, 2018), though our HSE06 gives UO₂F₂ a gap of 5.0 eV. If p, d or f levels of uranium form a band edge, spin–orbit coupling mixes them, which can brighten a weak or forbidden transition, though not one that parity forbids, and can shrink the spread between polarisations. r²SCAN misplaces the f levels of uranium, so the transitions from or to them are unreliable.", "Spin–orbit coupling, which is left out, narrows the least direct gap by 0.20 eV, and may move the onsets by as much."]}, "run_times": {"this_property": ["HSE06 single point with band energies (20 atoms, 40 k-points, bands at 6 k-points): 3.1 min on 16 vCPUs (Intel Xeon).", "r²SCAN single point with independent-particle optics (20 atoms, 72 k-points, 36-point k-mesh for the optics, 180 bands, k·p interpolation between the k-points): 2.6 min on 4 vCPUs (Intel Xeon).", "r²SCAN single point with independent-particle optics (20 atoms, 72 k-points, 1 k-point for the optics, 52 empty bands): 54 s on 4 vCPUs (Intel Xeon).", "Together these used 64 vCPU-minutes."]}}